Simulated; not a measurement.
{"formula": "GdScGe2O7", "space_group": "C2", "property": "magnetic ordering temperature, exchange couplings and magnons", "method": {"name": "r²SCAN fit to collinear orders' energies, with a classical Monte Carlo", "program": "The DFT code and UppASD 6.0.2", "known_error": "Our tests had too few crystals with such spins to give its error."}, "notes": ["These values belong to the calculated collinear order, which may well not be the real one, and another order would have others.", "The couplings are from the energies of collinear orders, with the relaxed crystal held. 10 runs were made, in cells of up to 22 atoms. The k-meshes have 32 to 45 points.", "The remaining notes are on the crystal's structure and ground state.", "The gap in r²SCAN is typically 20 to 30% too narrow, by our tests.", "r²SCAN can choose the wrong magnetic order, or give one to a crystal that really has none."], "caution": "The crystal's structure or ground state is in some doubt; see the notes after the results.", "values": {"curie_temperature_K": null}, "structure": {"cell": {"a": 6.894, "b": 8.835, "c": 4.876, "beta": 101.05}, "sites": [["Gd", "2a", 0, 0, 0], ["Sc", "2a", 0, 0.6048, 0], ["Ge", "4c", 0.2267, 0.2877, 0.4167], ["O", "2b", 0, 0.2246, 0.5], ["O", "4c", 0.1056, 0.7955, 0.2681], ["O", "4c", 0.2095, 0.454, 0.2203], ["O", "4c", 0.2336, 0.6333, 0.7908]], "relaxed_in": "r²SCAN", "starting_structure": "a calculated one from the Alexandria database"}, "ground_state": {"method": "r²SCAN", "program": "dft", "energy_above_hull_meV_per_atom": 3, "magnetic_order": "ferromagnetic", "kind_of_order_is_decided_in_this_method": false}, "notes_on_the_results": {"notes": ["They are fitted to E = −Σ J e·e over pairs of unit vectors, so a positive J favours parallel spins. There are 5 couplings, out to 7.6 Å, which take in those of longer bonds. They have as many terms as there are energies, so nothing tests the fit. The spins are Gd 7.0 μB, by the orders' net moments.", "No coupling reaches 0.01 meV, so its spins are as good as free, and there are no values.", "The remaining notes are on the crystal's structure and ground state.", "The magnetic order is undecided, since the lowest states are too close to rank with confidence.", "The gap depends on the order: in r²SCAN and on the same k-points, another state, with opposed spins and no net moment, has a gap that is 0.06 eV wider."]}, "run_times": {"this_property": ["r²SCAN single point, 4 runs (22 atoms, 36 k-points, spin-polarised): 36 to 39 s each on 4 vCPUs (Intel Xeon), summing to 2.5 min.", "r²SCAN single point, 6 runs (22 atoms, spin-polarised): from 10 s (32 k-points) to 22 s (36 k-points) on 16 vCPUs, summing to 1.7 min.", "Together these used 37 vCPU-minutes."]}}